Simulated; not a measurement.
{"material": "amorphous In₆₅W₁₈Ge₁₁Si₆ oxide", "nominal_atomic_percent": {"Ge": 3.85, "In": 22.77, "O": 64.97, "Si": 2.1, "W": 6.3}, "how_its_cells_were_made": "The learned potential PET-MAD-S 1.6 cooled 6 melts of about 98 atoms (starting temperature 3000 to 3600 K) at 66 to 78 K/ps, with its pressure corrected to DFT's, to 45% of their starting temperature, and then to 300 K in a few ps. VASP, in r²SCAN+rVV10 without spin, then relaxed each glass's atoms and volume at 0 K. Springs kept the hot anions from pairing. So fast a quench leaves more disorder than a real glass has, and the composition may really crystallise or unmix.", "cell": "Number 1 of 6. One cell's values scatter about the glass's.", "atoms_in_the_cell": {"Ge": 4, "In": 22, "O": 63, "Si": 2, "W": 6}, "structure": {"method": "A learned potential's quench, last relaxed in r²SCAN+rVV10 by our DFT code.", "cubic_cell_side_angstrom": 11.009, "positions_angstrom": {"Ge": [[7.05, 4.38, 9.85], [8.13, 2.6, 1.17], [4.44, 6.07, 3.33], [2.85, 3.18, 5.51]], "In": [[1.14, 4.89, 3.48], [0.53, 2.37, 0.19], [5.04, 9.06, 3.3], [5.76, 1.18, 5.66], [9.44, 2.28, 8.91], [3.9, 2.63, 9.78], [0.67, 10.51, 8.71], [2.76, 10.84, 0.86], [4.97, 6.09, 0.34], [6.45, 3.9, 4.06], [10.8, 1.84, 5.41], [8.68, 4.47, 6.75], [2.22, 7.8, 9.08], [1.94, 8.1, 3.38], [0.05, 7.24, 6.42], [1.26, 4.46, 7.9], [5.06, 4.36, 7.28], [3.35, 3.05, 1.93], [9.6, 7.66, 2.63], [6.76, 7.44, 8.32], [3.59, 7.0, 6.33], [1.89, 5.35, 0.18]], "O": [[9.19, 1.27, 2.0], [6.11, 1.83, 3.68], [6.23, 10.43, 2.49], [0.6, 6.96, 10.36], [10.53, 5.35, 7.06], [9.28, 7.7, 5.13], [1.28, 3.89, 1.56], [3.25, 3.64, 8.12], [3.81, 1.8, 5.93], [10.18, 5.58, 2.71], [5.87, 5.9, 4.56], [6.51, 6.07, 9.96], [2.54, 9.84, 9.88], [3.67, 4.75, 5.64], [7.77, 9.13, 7.47], [1.07, 6.64, 4.67], [2.71, 6.08, 2.53], [6.44, 3.27, 6.1], [3.86, 7.52, 4.36], [3.23, 6.8, 10.55], [2.44, 0.09, 7.48], [10.21, 10.8, 7.02], [5.05, 6.4, 7.64], [10.53, 3.45, 4.04], [6.68, 1.6, 1.1], [7.23, 4.05, 0.51], [8.21, 3.56, 2.71], [1.91, 9.2, 5.4], [1.97, 6.43, 7.47], [5.35, 10.91, 7.4], [4.33, 10.5, 4.91], [5.6, 9.01, 9.41], [9.44, 2.68, 10.99], [0.24, 1.39, 9.31], [8.88, 9.65, 2.2], [10.18, 9.65, 10.16], [3.57, 8.78, 7.66], [8.41, 4.94, 4.7], [7.74, 6.92, 3.11], [6.46, 8.5, 4.97], [3.18, 9.39, 2.27], [8.42, 4.16, 8.82], [4.45, 0.57, 9.84], [4.23, 1.13, 2.01], [2.55, 1.83, 0.19], [0.35, 8.47, 8.16], [10.23, 0.19, 4.21], [1.27, 3.12, 6.27], [9.21, 7.42, 0.56], [3.9, 4.25, 0.22], [4.84, 4.39, 2.79], [8.0, 0.73, 8.62], [0.21, 8.95, 2.64], [1.62, 0.82, 4.8], [7.52, 6.29, 6.65], [2.41, 3.22, 3.81], [0.65, 0.36, 1.42], [5.2, 7.13, 2.1], [7.67, 0.36, 5.71], [8.87, 7.26, 8.88], [9.44, 2.5, 6.81], [0.87, 4.09, 9.87], [5.8, 3.42, 9.07]], "Si": [[5.83, 0.94, 2.32], [9.36, 4.41, 3.48]], "W": [[10.03, 7.87, 10.08], [7.52, 7.09, 4.9], [2.7, 10.78, 5.71], [10.16, 10.84, 2.47], [8.41, 10.75, 7.2], [4.43, 10.14, 8.71]]}}, "density": {"method": "The volume that VASP's r²SCAN+rVV10 gave after the learned potential's quench.", "known_error": "It was 4% from the measured density (root mean square) in 45 oxide glasses and dense films.", "g_per_cm3": 6.2}, "thermal_conductivity": {"method": "Calculated by the harmonic theory of Allen and Feldman, in r²SCAN+rVV10 without spin, by our plane-wave PAW DFT code. That relaxed the cell's atoms again at its volume, to 0.003 eV/Å, and found its force constants by perturbation theory, at 500 eV and Γ. They were interpolated to 4×4×4 wavevectors, with the long-ranged forces of the Born charges. A mode's diffusivity sums its couplings to the others by the heat flux, and we gave that sum's delta function a Gaussian's standard deviation of 1.1 meV, which is four spacings of the lower half of the modes. The modes have Bose–Einstein statistics, and the structure is frozen at every temperature. Anharmonicity, the long free paths of sound waves, any electrons' heat and a film's interfaces are left out.", "known_error": "It usually reads low, and it failed its check on films. For about 55 bulk oxide glasses at room temperature, it gave a median 0.8 of the measured value, and 0.65 to 1.1 for eight in ten. About a quarter of those were measured as diffusivities, which we multiplied by our own heat capacities. For 19 oxide and nitride films the median was 0.8 too, but that range was 0.5 to 1.6, and it predicted the changes between one laboratory's films no better than assuming none. In–Zn and In–Ga–Zn oxides read 0.45 to 0.75, and no oxide of Hf or Zr could be checked. Other temperatures are nearly unchecked, and the cold values can be much lower still, as Si₃N₄'s was at 100 K.", "at_300_k_w_per_m_k": 0.605, "along_x_y_and_z_at_300_k_w_per_m_k": [0.614, 0.654, 0.547], "by_temperature_w_per_m_k": {"100 K": 0.357, "150 K": 0.459, "200 K": 0.526, "250 K": 0.572, "300 K": 0.605, "400 K": 0.647, "500 K": 0.67, "600 K": 0.684}}, "dielectric_response": {"method": "Perturbation theory in r²SCAN+rVV10 by our DFT code, on a shifted 2×2×2 mesh, with the ions' part from the harmonic modes at Γ. One soft mode can dominate that part in a cell.", "known_error": "These weren't themselves checked against measurements. In 356 oxide cells both constants were a median 2% above those of a method in VASP, whose static constant erred by about 25% against measured oxides. That one was 1.6 to 1.8 times too high for five of nine films with much La or Zr, and only 0.4 to 0.6 of the four highest measured constants, those of Nb₂O₅, SrTa₂O₆, LaLuO₃ and a bismuth borate.", "electronic_dielectric_constant": 3.82, "static_dielectric_constant": 14.4, "mean_born_charges_e": {"Ge": 3.69, "In": 3.36, "O": -1.98, "Si": 3.3, "W": 4.91}}, "run_times": ["r²SCAN+rVV10 relaxation, perturbation theory with a field and Allen–Feldman sums in our DFT code (97 atoms): 581 s on 16 vCPUs (AMD EPYC)."]}